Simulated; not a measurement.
{"formula": "LiB3O5", "space_group": "Pna2_1", "property": "electronic permittivity and Born charges", "method": {"name": "HSE06 perturbation theory, with the ions held, on the structure from r²SCAN", "program": "dft", "known_error": "In our tests of HSE06 on 19 crystals without moments, the electronic permittivity was typically 2% from the measured one, and at worst 35% too low."}, "notes": ["The indices and the reflectance, at normal incidence, hold well below the gap and above the vibrations, and the polarisability is by Clausius and Mossotti's relation. A single permittivity is a mean over directions, and the single index and the reflectance follow from the mean electronic permittivity. The principal indices are listed lowest first, and the birefringence is their spread.", "Tensors have x along a and y in the plane of a and b, and a Born tensor is that of the atom at its site's listed position, with a row for each direction of the field. An element's sites are numbered in the structure's order.", "The structure's stability wasn't tested in HSE06.", "The remaining notes are on the crystal's structure and ground state.", "The gap in r²SCAN is typically 20 to 30% too narrow, by our tests."], "structure": {"cell": {"a": 8.383, "b": 7.346, "c": 5.188}, "sites": [["Li", "4a", 0.0826, 0.0685, 0], ["B", "4a", 0.0093, 0.6647, 0.1368], ["B", "4a", 0.1575, 0.7486, 0.7591], ["B", "4a", 0.195, 0.4422, 0.9407], ["O", "4a", 0.0589, 0.7986, 0.963], ["O", "4a", 0.0854, 0.5033, 0.1412], ["O", "4a", 0.1164, 0.2941, 0.7934], ["O", "4a", 0.1601, 0.8733, 0.5637], ["O", "4a", 0.2405, 0.5901, 0.7596]], "relaxed_in": "r²SCAN", "starting_structure": "a measured one from the Crystallography Open Database"}, "values": {"electronic_permittivity": 2.52, "refractive_index": 1.59, "principal_refractive_indices": [1.563, 1.591, 1.605], "birefringence": 0.043, "reflectance_below_the_gap": 0.051, "electronic_polarisability_Å3_per_formula_unit": 6.4, "electronic_permittivity_tensor": [[2.44, 0, 0], [0, 2.58, 0], [0, 0, 2.53]], "born_charges_e": [{"site": "Li", "mean": 1.15, "tensor": [[1.15, -0.09, 0.04], [-0.01, 1.25, 0.01], [0, -0.01, 1.04]]}, {"site": "B1", "mean": 2.1, "tensor": [[2.01, -0.25, -0.82], [-0.19, 2.19, -0.37], [-0.92, -0.24, 2.09]]}, {"site": "B2", "mean": 2.12, "tensor": [[1.56, -0.18, -0.68], [-0.32, 2.39, -0.63], [-0.5, -0.5, 2.41]]}, {"site": "B3", "mean": 2.48, "tensor": [[2.48, 0.01, 0.27], [-0.4, 2.5, -0.25], [0.36, 0.08, 2.47]]}, {"site": "O1", "mean": -1.53, "tensor": [[-1.24, -0.09, 0.7], [-0.11, -1.47, 0.38], [0.74, 0.3, -1.88]]}, {"site": "O2", "mean": -1.51, "tensor": [[-1.48, 0.44, 0.41], [0.55, -1.69, -0.12], [0.44, -0.15, -1.37]]}, {"site": "O3", "mean": -1.6, "tensor": [[-1.7, -0.08, -0.71], [-0.09, -1.45, -0.15], [-0.79, -0.17, -1.66]]}, {"site": "O4", "mean": -1.67, "tensor": [[-1.56, -0.35, 0.53], [-0.39, -1.64, 0.78], [0.4, 0.63, -1.8]]}, {"site": "O5", "mean": -1.54, "tensor": [[-1.23, 0.1, 0.26], [0.24, -2.08, 0.48], [0.14, 0.41, -1.31]]}]}, "measured": ["Measured: refractive index 1.6053 (single crystal, at 1079 nm, biaxial crystal).", "Measured: refractive index 1.6 (single crystal).", "Measured: size of the birefringence 0.045 (single crystal, approximate).", "Measured: size of the birefringence 0.04 (single crystal).", "Measured: size of the birefringence 0.043 (single crystal, at 532 nm)."], "ground_state": {"method": "r²SCAN", "program": "dft", "energy_above_hull_meV_per_atom": 0, "magnetic_order": "none"}, "run_times": {"this_property": ["HSE06 single point (36 atoms, 12 k-points): 13 s on 16 vCPUs (AMD EPYC).", "HSE06 DFPT permittivity and Born charges with their ground state (36 atoms, 12 k-points, further k-points of its own for the field's response): 55 s on 16 vCPUs (AMD EPYC).", "Together these used 18 vCPU-minutes."]}}